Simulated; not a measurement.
{"formula": "Ti2Ni3Zn2", "space_group": "R-3m", "property": "optical response and colour of a metal", "method": {"name": "r²SCAN", "program": "dft", "known_error": "In our tests on 21 metals, its reflectance near 633 nm missed the measured one by 4 percentage points in the median, but by 19 to 28 in copper, TiN and AuAl₂, and in an earlier test by 38 in VN."}, "notes": ["The spectrum is that of independent particles, without local fields or spin–orbit coupling. The free electrons' damping isn't calculated, but taken as 0.1 eV. The transitions between bands are smeared by 0.1 eV, and their lifetimes, which would smooth peaks and dips, are left out.", "A reflectance is a flat surface's at normal incidence, and the colour is that of its mirror reflection in daylight. They and ε are means over polarisations. The film is free-standing and has that mean ε, and the sunlight is AM1.5G. The sphere is far smaller than the wavelength, and a value for a range is a mean over photon energy. The dip is the lowest clear local minimum from 390 to 750 nm, and its place is only rough.", "These are the figures of the magnetic order that is given, and can change much with that order. The plasma energy and colour can be far off if the moments are false.", "The lowest plasmon is taken as the first energy at which ε₁ rises through zero with an ε₂ under 2, or under 5 if that zero is sharp. The strongest peak of energy loss can lie far higher. Over 8 eV ε₁ often grazes zero, so the plasmon can be many eV wide, and another zero could have counted. Its energy hasn't been tested against measurement."], "caution": "The crystal's structure or ground state is in some doubt; see the notes after the results.", "values": {"unscreened_plasma_energy_of_free_electrons_eV": 2.93, "least_unscreened_plasma_energy_over_polarisations_eV": 2.8, "polarisation_of_plasmon_and_onset": "along c", "lowest_plasmon_eV": 13.44, "interband_onset_eV": null, "reflectance_percent": {"450 nm": 48, "550 nm": 47, "633 nm": 50, "650 nm": 52}, "permittivity_at_633_nm": {"ε1": 2.5, "ε2": 19}, "dip_in_reflectance": {"wavelength_nm": 440, "reflectance_percent": 47}, "interband_ε2": {"0.5 eV": 50, "0.75 eV": 47, "1 eV": 39, "1.25 eV": 31, "1.5 eV": 23, "2 eV": 18, "3 eV": 19, "5 eV": 9.6}, "colour_CIELAB": {"L*": 75, "a*": 1, "b*": -1, "C*": 1}, "sunlight_absorbed_by_an_opaque_piece_percent": 45, "daylight_through_a_10_nm_film_percent": 25, "width_of_hyperbolic_range_eV": 0.0, "absorption_of_a_small_sphere_in_water_um2_per_um3": {"400 to 700 nm": 12, "700 to 1350 nm": 4.8}, "mean_interband_ε2_from_800_to_2500_nm": 38}, "structure": {"cell": {"a": 4.165, "c": 18.704}, "sites": [["Ti", "6c", 0, 0, 0.3898], ["Ni", "3a", 0, 0, 0], ["Ni", "6c", 0, 0, 0.2611], ["Zn", "6c", 0, 0, 0.1328]], "relaxed_in": "r²SCAN", "starting_structure": "a calculated one from the Alexandria database"}, "ground_state": {"method": "r²SCAN", "program": "dft", "energy_above_hull_meV_per_atom": 46, "magnetic_order": "ferromagnetic"}, "notes_on_the_results": {"notes": ["The free electrons' plasma energy is 2.93 eV (2.8 across c and 3.2 along c). The plasmon is given for light polarised along c, where the crystal conducts best. That polarisation's ε₁ first rises through zero at 0.40 eV, but with an ε₂ of 74 that is too damped to count as a plasmon. The lowest zero that is sharp, or has little loss, is the plasmon at 13.44 eV.", "Up to 8 eV, the mean ε₂ of the transitions between bands has local peaks of 51 at 0.6 eV and 22 at 3.3 eV. For light polarised along c, the ε₂ of the transitions between bands is already over 1 at 0.3 eV, the lowest energy that is looked at, so no onset is given. A clear window, in which it stays under 1 just above the plasmon, is looked for only where the plasmon lies under 5 eV.", "At 633 nm, by axis, ε is 4.0 + 17i across c and −0.65 + 23i along c. Depending on the polarisation, it reflects 47% across c and 56% along c, a contrast of 9 points.", "The absorption of a small sphere of it in water has no strong, clear peak between 0.5 and 5 eV, but rises to 51 μm² per μm³ by 5 eV. The sphere's plasmon needs ε₁ near −3.5 and a small ε₂.", "From 2.19 eV to 2.81 eV, ε₁ is negative for one polarisation and positive for another, and that is the widest of several such stretches. But to count as hyperbolic it has to be larger in size than ε₂ in both, and no such range is 0.05 eV wide. Within that stretch it comes nearest at 2.64 eV, where ε is 9.1 + 20i across c and −3.4 + 15i along c.", "The remaining notes are on the crystal's structure and ground state.", "DFT often gives a metal weak moments that the real one lacks, so this one's may not be real."]}, "run_times": {"this_property": ["r²SCAN single point with independent-particle optics (7 atoms, 1,600 k-points, 107 bands, k·p interpolation between the k-points, spin-polarised): 57 s on 16 vCPUs (AMD EPYC)."]}}